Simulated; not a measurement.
{"guest": "Si", "face": "Ru(10-10)", "about": "Si in place of Ru, from the face inwards. That bears on whether it gathers at the face of a growing film of Ru, or is buried in it.", "method": "Plane-wave PAW DFT in VASP 6.6.1, with its usual datasets at 450 eV. rev-vdW-DF2 made the structures, from the proposals of the learned potential PET-MAD. RPBE, BEEF-vdW and r²SCAN+rVV10 are single points on those, with all lengths scaled to each one's own lattice. The face is an ideal one, in a small cell with no other defect, and energies are electronic unless they say otherwise. The slab is Ru60, 10.0 Å thick with its lowest 18 atoms held, in a cell of 0.69 nm² by 23.7 Å. Its k-mesh is 3×3 for structures and 4×4 shifted for energies, which are extrapolated from a Gaussian smearing of 0.2 eV, and have a dipole correction. The slab's runs have no spin, and each state was tested for a magnet from one start in rev-vdW-DF2. Against rev-vdW-DF2's, lengths are +0.9% in RPBE, +0.8% in BEEF-vdW, -0.3% in r²SCAN+rVV10. The guest is counted from solid Si, and the atom that it replaces from solid Ru.", "search": "One Ru atom was replaced in each of 4 of its planes. At each site, PET-MAD relaxed 32 starts up to 1.5 Å off the site, and DFT the lowest one or two that stayed within 2.4 Å of it and left the other atoms on theirs. Any structure in which whole planes of the film had slid was set aside, even if lower, since these values are for the unfaulted film. The guest may be lower between the atoms, on top of the face, or where a neighbour has filled the site, none of which is sought here, and nor is any barrier.", "known_errors": ["Our check against measurements, mostly quoted ones, had only lone atoms in pure metals, with no halogen and only two on a lattice site. It added the interstitials' zero-point energies. For the deepest H's energy against the enthalpy of solution in the bulk, in 14 cases (H), rev-vdW-DF2 was off by a mean 0.11 eV (24% of their mean size), and by 21% in the changes between them, which met our mark. The first figure is 42% in RPBE, 52% in BEEF-vdW and 23% in r²SCAN+rVV10. For the face's state against the deepest, beside the enthalpy of segregation, in 15 cases (C, S, Si and H), rev-vdW-DF2 was off by a mean 0.29 eV (23% of their mean size), and by 56% in the changes between them, which missed our mark. The first figure is 25% in RPBE, 25% in BEEF-vdW and 30% in r²SCAN+rVV10. Those on a lattice site were off by 0.70 eV (50%) and 0.75 eV (79%), against measurements that we had marked beforehand as weak.", "In random samples, the differences between a case's states and tops moved by a mean 0.01 eV (1% of their mean size) and at most 0.10 eV, in 174 cases, with two more k-points each way in rev-vdW-DF2. Lone atoms' formation energies then moved by a mean 0.01 eV (1% of their mean size) and at most 0.14 eV, in 171 cases. The Bader charges' grid wasn't tested.", "Our DFT code, a second code with its own datasets, differed on the energies between states and tops by a mean 0.02 eV (1% of their mean size) and at most 0.14 eV, in 122 cases, and in r²SCAN+rVV10 by a mean 0.02 eV (1% of their mean size) and at most 0.15 eV, in 122 cases. It didn't repeat the formation energies.", "On lattice sites, a larger slab moved those differences in rev-vdW-DF2 by a mean 0.11 eV (13% of their mean size) and at most 0.53 eV, in 18 cases, and the formation energies by a mean 0.09 eV (5% of their mean size) and at most 0.59 eV, in 20 cases.", "Between the atoms, a larger slab moved those differences in rev-vdW-DF2 by a mean 0.08 eV (4% of their mean size) and at most 0.37 eV, in 9 cases, and the formation energies by a mean 0.05 eV (4% of their mean size) and at most 0.20 eV, in 9 cases.", "With three times the starts, on the same potential, 1 of 119 states and 1 of 15 tops were new or over 0.05 eV lower."], "sites": [{"site_under_the_outermost_atoms_Å": 0.0, "the_guest_lies": "in the site", "formation_energy_eV": {"rev-vdW-DF2": -1.96, "RPBE": -1.88, "BEEF-vdW": -1.87, "r²SCAN+rVV10": -2.12, "range": "0.25 eV, 13% of their mean size", "signs": "agree"}, "energy_over_that_at_4.6_Å_eV": {"rev-vdW-DF2": -1.67, "RPBE": -1.52, "BEEF-vdW": -1.5, "r²SCAN+rVV10": -1.76, "range": "0.26 eV, 16% of their mean size", "signs": "agree"}, "in_rev-vdW-DF2": {"move_off_the_site_Å": 0.14, "height_over_the_clean_face's_outermost_atoms_Å": -0.14, "nearest_neighbours_Å": {"Ru": [2.54, 2.55, 2.55, 2.55, 2.55, 2.55, 2.78, 2.78]}, "bader_charge_e": 0.3, "largest_move_of_a_film_atom_Å": 0.07, "it_and_its_neighbours_Å": "Si 0.00 0.00 -0.14; Ru -1.35 0.00 -2.29; Ru 1.36 0.00 -2.29; Ru 1.33 -2.11 -0.67; Ru -1.33 -2.11 -0.67; Ru -1.33 2.11 -0.67; Ru 1.33 2.11 -0.67; Ru -2.77 0.00 0.03; Ru 2.77 0.00 0.03"}}, {"site_under_the_outermost_atoms_Å": 0.7, "the_guest_lies": "in the site", "formation_energy_eV": {"rev-vdW-DF2": -1.51, "RPBE": -1.5, "BEEF-vdW": -1.5, "r²SCAN+rVV10": -1.65, "range": "0.15 eV, 10% of their mean size", "signs": "agree"}, "energy_over_that_at_4.6_Å_eV": {"rev-vdW-DF2": -1.22, "RPBE": -1.15, "BEEF-vdW": -1.12, "r²SCAN+rVV10": -1.29, "range": "0.17 eV, 14% of their mean size", "signs": "agree"}, "in_rev-vdW-DF2": {"move_off_the_site_Å": 0.06, "height_over_the_clean_face's_outermost_atoms_Å": -0.63, "nearest_neighbours_Å": {"Ru": [2.6, 2.6, 2.6, 2.6, 2.67, 2.67, 2.72, 2.72, 2.75, 2.75]}, "bader_charge_e": 0.31, "largest_move_of_a_film_atom_Å": 0.02, "it_and_its_neighbours_Å": "Si 0.00 0.00 -0.63; Ru -1.36 2.13 -0.02; Ru -1.36 -2.13 -0.02; Ru 1.36 2.13 -0.02; Ru 1.36 -2.13 -0.02; Ru 0.00 2.14 -2.23; Ru 0.00 -2.14 -2.23; Ru 2.72 0.00 -0.68; Ru -2.72 0.00 -0.68; Ru -1.36 0.00 -3.01; Ru 1.36 0.00 -3.01"}}, {"site_under_the_outermost_atoms_Å": 3.0, "the_guest_lies": "in the site", "formation_energy_eV": {"rev-vdW-DF2": -0.19, "RPBE": -0.27, "BEEF-vdW": -0.3, "r²SCAN+rVV10": -0.28, "range": "0.11 eV, 42% of their mean size", "signs": "agree"}, "energy_over_that_at_4.6_Å_eV": {"rev-vdW-DF2": 0.1, "RPBE": 0.09, "BEEF-vdW": 0.08, "r²SCAN+rVV10": 0.08, "range": "0.02 eV, of values near zero", "signs": "agree"}, "in_rev-vdW-DF2": {"move_off_the_site_Å": 0.05, "height_over_the_clean_face's_outermost_atoms_Å": -3.05, "nearest_neighbours_Å": {"Ru": [2.64, 2.64, 2.65, 2.65, 2.65, 2.65, 2.68, 2.68, 2.71, 2.71, 2.73, 2.73]}, "bader_charge_e": 0.45, "largest_move_of_a_film_atom_Å": 0.04, "it_and_its_neighbours_Å": "Si 0.00 0.00 -3.05; Ru 0.00 2.15 -4.59; Ru 0.00 -2.15 -4.59; Ru -1.34 -2.13 -2.25; Ru 1.34 -2.13 -2.24; Ru -1.34 2.13 -2.24; Ru 1.34 2.14 -2.24; Ru 1.37 0.00 -5.35; Ru -1.37 0.00 -5.35; Ru -1.32 0.00 -0.69; Ru 1.33 0.00 -0.69; Ru 2.73 0.00 -3.02; Ru -2.73 0.00 -3.02"}}, {"site_under_the_outermost_atoms_Å": 4.6, "the_guest_lies": "in the site", "formation_energy_eV": {"rev-vdW-DF2": -0.29, "RPBE": -0.36, "BEEF-vdW": -0.38, "r²SCAN+rVV10": -0.36, "range": "0.09 eV, 26% of their mean size", "signs": "agree"}, "in_rev-vdW-DF2": {"move_off_the_site_Å": 0.03, "height_over_the_clean_face's_outermost_atoms_Å": -4.62, "nearest_neighbours_Å": {"Ru": [2.63, 2.63, 2.63, 2.63, 2.68, 2.68, 2.71, 2.71, 2.73, 2.73, 2.74, 2.74]}, "bader_charge_e": 0.37, "largest_move_of_a_film_atom_Å": 0.03, "it_and_its_neighbours_Å": "Si 0.00 0.00 -4.62; Ru 1.35 2.14 -5.36; Ru 1.35 -2.14 -5.36; Ru -1.35 2.14 -5.36; Ru -1.35 -2.14 -5.36; Ru 0.00 2.14 -3.01; Ru 0.00 -2.15 -3.01; Ru 1.34 0.00 -6.97; Ru -1.35 0.00 -6.97; Ru 1.36 0.00 -2.25; Ru -1.36 0.00 -2.25; Ru 2.74 0.00 -4.59; Ru -2.74 0.00 -4.59"}}], "run_times": ["rev-vdW-DF2 single points on a crystal at several volumes in VASP, 2 runs (2 atoms): 370 to 395 s each on 16 vCPUs (AMD EPYC).", "RPBE single points on a crystal at several volumes in VASP, 2 runs (2 atoms): 23 to 45 s each on 16 vCPUs (AMD EPYC).", "BEEF-vdW single points on a crystal at several volumes in VASP, 2 runs (2 atoms): 384 to 395 s each on 16 vCPUs (AMD EPYC).", "r²SCAN+rVV10 single points on a crystal at several volumes in VASP, 2 runs (2 atoms): 132 to 367 s each on 16 vCPUs (AMD EPYC).", "a search with the learned potential PET-MAD, 5 runs (60 atoms): 47 to 54 s each on 16 vCPUs (AMD EPYC, Intel Xeon).", "rev-vdW-DF2 relaxation of a slab in VASP, with the learned potential PET-MAD choosing the steps, 6 runs (60 atoms): 1,012 to 1,841 s each on 16 vCPUs (AMD EPYC, Intel Xeon).", "rev-vdW-DF2 single point on a slab in VASP, with Bader's charges by critic2, 5 runs (60 atoms): 743 to 1,452 s each on 16 vCPUs (AMD EPYC, Intel Xeon).", "RPBE, BEEF-vdW and r²SCAN+rVV10 single points on a slab in VASP, 5 runs (60 atoms): 2,575 to 4,850 s each on 16 vCPUs (AMD EPYC, Intel Xeon).", "rev-vdW-DF2 test for spin in VASP, 5 runs (60 atoms): 1,815 to 3,656 s each on 16 vCPUs (AMD EPYC, Intel Xeon)."]}